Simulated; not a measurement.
{"formula": "CaHfAsP", "space_group": "R3m", "property": "optical response and colour of a metal", "method": {"name": "r²SCAN", "program": "dft", "known_error": "In our tests on 21 metals, its reflectance near 633 nm missed the measured one by 4 percentage points in the median, but by 19 to 28 in copper, TiN and AuAl₂, and in an earlier test by 38 in VN."}, "notes": ["The spectrum is that of independent particles, without local fields or spin–orbit coupling. The free electrons' damping isn't calculated, but taken as 0.1 eV. The transitions between bands are smeared by 0.1 eV, and their lifetimes, which would smooth peaks and dips, are left out.", "A reflectance is a flat surface's at normal incidence, and the colour is that of its mirror reflection in daylight. They and ε are means over polarisations. The film is free-standing and has that mean ε, and the sunlight is AM1.5G. The sphere is far smaller than the wavelength, and a value for a range is a mean over photon energy. The dip is the lowest clear local minimum from 390 to 750 nm, and its place is only rough.", "The lowest plasmon is taken as the first energy at which ε₁ rises through zero with an ε₂ under 2, or under 5 if that zero is sharp. The strongest peak of energy loss can lie far higher. Over 8 eV ε₁ often grazes zero, so the plasmon can be many eV wide, and another zero could have counted. Its energy hasn't been tested against measurement."], "structure": {"cell": {"a": 3.883, "c": 20.05}, "sites": [["Ca", "3a", 0, 0, 0], ["Hf", "3a", 0, 0, 0.4953], ["As", "3a", 0, 0, 0.2395], ["P", "3a", 0, 0, 0.7576]], "relaxed_in": "r²SCAN", "starting_structure": "a calculated one from the Alexandria database"}, "values": {"unscreened_plasma_energy_of_free_electrons_eV": 2.08, "least_unscreened_plasma_energy_over_polarisations_eV": 1.71, "polarisation_of_plasmon_and_onset": "across c", "lowest_plasmon_eV": 17.25, "interband_onset_eV": null, "reflectance_percent": {"450 nm": 29, "550 nm": 47, "633 nm": 46, "650 nm": 46}, "permittivity_at_633_nm": {"ε1": 4.8, "ε2": 17}, "dip_in_reflectance": {"wavelength_nm": 430, "reflectance_percent": 28}, "interband_ε2": {"0.5 eV": 1.7, "0.75 eV": 0.37, "1 eV": 1.8, "1.25 eV": 15, "1.5 eV": 20, "2 eV": 16, "3 eV": 6.3, "5 eV": 10}, "colour_CIELAB": {"L*": 73, "a*": -5, "b*": 19, "C*": 20}, "sunlight_absorbed_by_an_opaque_piece_percent": 58, "daylight_through_a_10_nm_film_percent": 36, "width_of_hyperbolic_range_eV": 0.0, "absorption_of_a_small_sphere_in_water_um2_per_um3": {"400 to 700 nm": 17, "700 to 1350 nm": 3.2}, "mean_interband_ε2_from_800_to_2500_nm": 7.7}, "ground_state": {"method": "r²SCAN", "program": "dft", "energy_above_hull_meV_per_atom": 2, "magnetic_order": "none"}, "notes_on_the_results": {"notes": ["The free electrons' plasma energy is 2.08 eV (2.2 across c and 1.7 along c). The plasmon is given for light polarised across c, where the crystal conducts best. That polarisation's ε₁ first rises through zero at 0.55 eV, but with an ε₂ of 4.7 that is too damped to count as a plasmon. With such a loss a zero counts only if its width is under a fifth of its energy, and this one's width is 0.12 eV, which depends on the assumed damping. The lowest zero that is sharp, or has little loss, is the plasmon at 17.25 eV.", "Up to 8 eV, the mean ε₂ of the transitions between bands has local peaks of 20 at 1.5 eV and 11 at 5.2 eV. For light polarised across c, the ε₂ of the transitions between bands is already over 1 at 0.3 eV, the lowest energy that is looked at, so no onset is given. But it falls under 1 higher up. Counting only energies below 5 eV, it stays there longest from 0.64 eV, and that stretch ends at 0.93 eV. A clear window, in which it stays under 1 just above the plasmon, is looked for only where the plasmon lies under 5 eV.", "At 633 nm, by axis, ε is 3.4 + 20i across c and 7.6 + 9.3i along c. Depending on the polarisation, it reflects 51% across c and 35% along c, a contrast of 16 points.", "Between 0.5 and 5 eV, a small sphere of it in water absorbs with its most prominent peak at 2.51 eV, where its cross-section for each volume is 26 μm² per μm³ and ε is −0.72 + 7.0i for the polarisation that absorbs most. By 5 eV that cross-section has risen further, to 37. The sphere's plasmon needs ε₁ near −3.5 and a small ε₂.", "From 5.33 eV to 5.79 eV, ε₁ is negative for one polarisation and positive for another, and that is the widest of several such stretches. But to count as hyperbolic it has to be larger in size than ε₂ in both, and no such range is 0.05 eV wide. Within that stretch it comes nearest at 5.60 eV, where ε is 1.0 + 10i across c and −0.77 + 9.5i along c."]}, "run_times": {"this_property": ["r²SCAN single point with independent-particle optics (4 atoms, 864 k-points, 65 bands, k·p interpolation between the k-points): 54 s on 4 vCPUs (AMD EPYC)."]}}